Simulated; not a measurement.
{"conductor": "Mo (bcc)", "boundary": "Σ27 (115)[1-10] symmetric tilt boundary", "disorientation_deg": 31.6, "series": ["The resistance of grain boundaries in Mo (bcc): symmetric tilt about [1-10]", "The resistance of the Σ27 (115)[1-10] symmetric tilt boundary in cubic conductors"], "method": "Landauer transmission at zero bias between two semi-infinite perfect crystals, from plane-wave PAW DFT in our DFT code, in r²SCAN, PBEsol and LAK (the meta-GGA of Lebeda, Aschebrock and Kümmel), all on one structure. The junction's potential comes from a slab of 161 atoms, with about 15 Å or more of each crystal, k-points that span 38 Å or more, a Gaussian smearing of 0.1 eV and no search for lower electronic states. The program then solved that slab again with Fermi–Dirac occupations at 300 K, on k-points that it chose for an error of 1% in the resistance (126 inequivalent ones in r²SCAN, where the table of runs counts the first run's). Each crystal's potential comes from a bulk run of its own. The plane waves fade out smoothly around 450 eV in r²SCAN, 300 eV in PBEsol and 570 eV in LAK. The conductance per area, G, is averaged over the electrons' energies at 300 K, with the atoms at rest, and is summed over 378 inequivalent k-points in r²SCAN, which the program refined. With G₁ and G₂ the perfect crystals' ballistic conductances, the specific resistance is 1/G − (1/G₁ + 1/G₂)/2, a formula that takes the arriving electrons' directions to be randomised. 1 fΩ m² is 10⁻¹⁵ Ω m².", "structure_found_by": "The clean boundary is flat, ordered and at 0 K. 663 trials on interatomic potentials, ranked by the learned potential PET-MAD, proposed its forms. r²SCAN relaxed the best in a periodic bicrystal, whose boundaries are about 13 Å apart, and this is the lowest that ended soundly, or the simplest that ties with it. It was then set between two perfect crystals at r²SCAN's lattice, which were held at the offset of that bicrystal's grains, and r²SCAN relaxed the 19 Å between them again, in a slab with about 7 Å or more of each.", "tests": "On 15 ordered grain boundaries in 11 conductors, 25 Å of each crystal in the slab changed the resistance by at most 0.5%. Relaxing a region about 10 Å thicker around each of those boundaries changed its resistance by at most 2%. As a second code, SIESTA with TBtrans repeated 200 of our smaller ordered boundaries in PBEsol, on the same structures and by the same formula. Of those, 95 had a guest, and 183 were drawn at random. It gave no result on 2 more. Our DFT code's whole resistance differed from SIESTA's by a median 1.3%, and by at most 20%.", "lab_check": "This method missed its lab check. As a share of what measured polycrystals show for each boundary crossed, which is itself uncertain by up to twofold, the median resistance of clean coincidence boundaries was about 90% in Al, 20% in Cu and 20% in Ni. Against less certain measurements it was about 50% in Au and 80% in Mo. Aluminium's coherent twin resisted 9 times as much as in its one measurement, in each of two programs. Earlier studies by this method missed too, as real boundaries in bulk metals resisted more than the calculated ones.", "doubts": ["Some of these results are doubtful; see the notes after them."], "results": {"r²SCAN": {"specific_resistance_fOhm_m2": 0.816, "conductance_per_fOhm_m2": 0.6153, "perfect_crystal's_ballistic_conductance_per_fOhm_m2": 1.24, "percent_of_channels_reflected": 50.2, "program's_estimate_of_the_k_sum's_error_in_the_conductance_percent": 0.9}, "PBEsol": {"specific_resistance_fOhm_m2": 0.783, "conductance_per_fOhm_m2": 0.6374, "perfect_crystal's_ballistic_conductance_per_fOhm_m2": 1.27, "percent_of_channels_reflected": 49.9, "program's_estimate_of_the_k_sum's_error_in_the_conductance_percent": 0.9}, "LAK": {"specific_resistance_fOhm_m2": 0.861, "conductance_per_fOhm_m2": 0.5883, "perfect_crystal's_ballistic_conductance_per_fOhm_m2": 1.19, "percent_of_channels_reflected": 50.6, "program's_estimate_of_the_k_sum's_error_in_the_conductance_percent": 0.8}}, "range_across_methods_as_percent_of_their_mean": 9.5, "resistivity_that_one_such_boundary_across_a_line_every_10_nm_would_add_uOhm_cm": {"r²SCAN": 8.16, "PBEsol": 7.83, "LAK": 8.61}, "copper_calculated_likewise": {"boundary": "Σ5 (210)[001] symmetric tilt boundary", "specific_resistance_fOhm_m2": {"r²SCAN": 0.142, "PBEsol": 0.14, "LAK": 0.146}, "this_boundary's_over_that": {"r²SCAN": 5.7, "PBEsol": 5.6, "LAK": 5.9}}, "the_boundary": {"about": "In r²SCAN, for the clean boundary in the periodic bicrystal. A bond joins atoms within 3.8 Å. An atom is disturbed if its neighbours lie, as a root mean square, over a tenth of the shortest bond from their places in either grain.", "lattice_constants_A": [3.151, 3.151, 3.151], "energy_J_m2": 2.289, "excess_volume_A3_per_A2": 0.29, "repeat's_area_A2": 51.6, "the_boundary's_plane_is": "no mirror or glide plane", "disturbed_atoms_per_nm2": 33.0, "net_bonds_missing_per_nm2": 9.7, "shortest_distances_A": {"bicrystal": {"Mo–Mo": 2.48}, "bulk": {"Mo–Mo": 2.73}}}, "its_electrons": {"method": "r²SCAN", "percent_reflected_at_0.15_eV_below_the_Fermi_level_at_it_and_0.15_eV_above": [49, 50, 51], "least_and_most_Bader_charge_e": {"between_the_crystals": {"Mo": [-0.25, 0.23]}, "in_the_lower_crystal": {"Mo": 0.01}}}, "structure": {"repeat_in_the_plane_A": [[4.4559, 0.0, 0.0], [2.2279, 11.5767, 0.0]], "lower_crystal": {"fills_the_heights_below_A": 3.311, "vectors_A": [[-4.4559, 0.0, 0.0], [2.2279, -11.5767, 0.0], [2.2279, -4.7164, 0.3032]], "atoms_A": [["Mo", 2.228, 4.749, 6.494]]}, "atoms_between_A": [["Mo", 2.228, 5.598, 3.464], ["Mo", 4.456, 0.887, 3.771], ["Mo", 4.456, 7.751, 4.059], ["Mo", 2.228, 3.035, 4.38], ["Mo", 2.228, 9.895, 4.666], ["Mo", 4.456, 5.172, 4.98], ["Mo", 2.228, 0.464, 5.282], ["Mo", 2.228, 7.316, 5.591], ["Mo", 4.456, 2.605, 5.89], ["Mo", 4.456, 9.468, 6.162], ["Mo", 2.228, 4.726, 6.516], ["Mo", 4.456, 0.033, 6.824], ["Mo", 4.456, 6.881, 7.089], ["Mo", 2.228, 2.169, 7.425], ["Mo", 2.228, 9.042, 7.675], ["Mo", 4.456, 4.298, 8.025], ["Mo", 4.456, 11.197, 8.317], ["Mo", 2.228, 6.44, 8.616], ["Mo", 4.456, 1.766, 8.931], ["Mo", 4.456, 8.646, 9.142], ["Mo", 2.228, 3.851, 9.569], ["Mo", 2.228, 10.777, 9.864], ["Mo", 4.456, 5.981, 10.107], ["Mo", 2.228, 1.357, 10.481], ["Mo", 2.228, 8.212, 10.61], ["Mo", 4.456, 3.444, 11.128], ["Mo", 4.456, 10.313, 11.324], ["Mo", 2.228, 5.421, 11.669], ["Mo", 4.456, 0.946, 11.897], ["Mo", 4.456, 7.766, 11.963], ["Mo", 4.456, 5.178, 13.262], ["Mo", 2.228, 7.307, 13.284], ["Mo", 2.228, 0.41, 13.297], ["Mo", 2.228, 9.898, 13.507], ["Mo", 2.228, 3.017, 13.787], ["Mo", 4.456, 7.703, 14.639], ["Mo", 4.456, 0.855, 14.705], ["Mo", 2.228, 5.454, 14.992], ["Mo", 4.456, 10.25, 15.265], ["Mo", 4.456, 3.37, 15.431], ["Mo", 2.228, 8.148, 16.026], ["Mo", 2.228, 1.273, 16.161], ["Mo", 4.456, 5.927, 16.507], ["Mo", 2.228, 10.704, 16.771], ["Mo", 2.228, 3.798, 17.03], ["Mo", 4.456, 8.571, 17.478], ["Mo", 4.456, 1.695, 17.685], ["Mo", 2.228, 6.378, 18.023], ["Mo", 4.456, 11.129, 18.294], ["Mo", 4.456, 4.228, 18.569], ["Mo", 2.228, 8.983, 18.957], ["Mo", 2.228, 2.113, 19.191], ["Mo", 4.456, 6.815, 19.524], ["Mo", 2.228, 11.55, 19.813], ["Mo", 2.228, 4.667, 20.117], ["Mo", 4.456, 9.408, 20.453], ["Mo", 4.456, 2.54, 20.722], ["Mo", 2.228, 7.252, 21.041], ["Mo", 2.228, 0.398, 21.336], ["Mo", 4.456, 5.102, 21.639], ["Mo", 2.228, 9.833, 21.959], ["Mo", 2.228, 2.965, 22.237], ["Mo", 4.456, 7.68, 22.556]], "upper_crystal": {"fills_the_heights_above_A": 22.702, "vectors_A": [[4.4559, 0.0, 0.0], [-2.2279, 11.5767, 0.0], [-2.2279, 4.7164, 0.3032]], "atoms_A": [["Mo", 4.456, 6.827, 19.519]]}}, "notes_on_the_results": {"doubts": ["In r²SCAN: the program didn't reach its target for the k-points."]}, "run_times": ["r²SCAN relaxation between two leads, in our DFT code (109 atoms): 15 s on one H200.", "r²SCAN transmission in our DFT code (161 atoms): 437 s on one H200.", "PBEsol transmission in our DFT code (161 atoms): 488 s on one H200.", "LAK transmission in our DFT code (161 atoms): 3,800 s on one H200."]}